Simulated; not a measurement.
{"material": "WIr₃ on BeTe(001)", "family": "metallic compounds on III–V and II–VI semiconductors", "design": {"semiconductor": "BeTe", "face": "(001)", "contact": "WIr3"}, "name": "WIr₃ on BeTe(001)", "semiconductor": "BeTe", "semiconductor_face": "(001)", "contact": "WIr3", "contact_structure": "relaxed from COD 1538094", "contact_space_group": "P6_3/mmc", "spin": "none, so any magnetic order is left out", "terminating_element": null, "segregated_element": null, "method": "Periodic cells of alternating semiconductor and contact, each with two interfaces and its own orientation of the contact, which takes the strain. The learned potential PET-MAD chose each cell's endings and arrangement. Our DFT code then relaxed all but the semiconductor's middle in r²SCAN (PAW, 480 eV). A barrier joins r²SCAN's Fermi level to the bulk's HSE06 band edges through the electrostatic potential in that middle, with spin–orbit coupling in the valence edge. It and the interface energy are means of the cell's two interfaces. The interface energy is against the bulk semiconductor and the strained contact, whose strain energy is the learned potential's, at the chemical potentials given, which are in the middle of any range that is left free, and against the pure element for any added atoms. That with no reservoir has each cell at the potentials that favour it least, of those that the two crystals allow. A relaxation has settled once its forces are under 0.12 eV/Å and the next step promises under 0.03 eV, or once they are under 0.35 eV/Å and two steps have gained under 0.03 eV.", "check_against_measurements": {"summary": "This method failed its comparison with measurements on such contacts. Against 47 published barriers of cleanly laid contacts on III–V crystals, nearly all pure metals and two on an antimony-covered face, it was 0.30 eV off (root mean square), and 0.19 eV too low on average. The difference between two contacts on one crystal was 0.22 eV off, which is worse than the 0.17 eV of predicting none, though the difference between two semiconductors under one metal did beat that. These compounds, the ordered alloys and interface energies are unchecked. So these values are this method's, and aren't known to be a real contact's.", "properties": {}}, "notes": ["every interface is clean and at 0 K; the search lets the outer 3 to 4 Å of each crystal mix, which for a reactive metal can take up most or all of the contact, as that may be only 11 Å thick", "the search is short and can miss the lowest arrangement, and the barriers have no image lowering or band bending", "the k-mesh is shifted to leave out the zone's centre, so states at a band's very edge aren't sampled; a negative barrier means that the Fermi level lies in the band, and its size is rough", "VASP supplied the band edges' small steps from the k-mesh to the true extrema, and the spin–orbit shift", "the comparison with measurements above has no II–VI crystal; in a separate one, electron barriers on ZnS, ZnTe and CdTe were nearly 0.4 eV too low"], "caution": "Some of these results are doubtful; see the notes after them.", "electron_barrier_eV": 2.16, "hole_barrier_eV": 0.24, "hse06_band_gap_eV": 2.41, "interface_energy_J_per_m2": 1.73, "interface_energy_with_no_reservoir_J_per_m2": 2.24, "values_are": "means over the cells", "cells_without_a_result": 0, "barrier_standard_error_eV": 0.16, "barrier_standard_error_is": "from the difference between a cell's two interfaces", "chemical_potentials_against_the_elements_eV": {"Be": -0.47, "Te": -0.47, "W": -0.73, "Ir": -0.24}, "cells": [{"contact_face": "(10-10)", "contact_strains_percent": [2.8, -3.5], "area_angstrom2": 96.1, "formula": "Be64Ir64Te54W16", "electron_barrier_eV": 2.16, "hole_barrier_eV": 0.25, "interface_energy_J_per_m2": 1.54, "rough_electron_barriers_at_the_semiconductors_upper_and_lower_faces_from_the_field_in_its_middle_eV": [1.84, 2.47], "k_mesh": [6, 2, 1], "largest_force_eV_per_angstrom": 0.085, "relaxation_settled": true, "thickest_mixed_layer_angstrom": 0.1, "contact_atoms": 80, "contact_atoms_over_3.6_angstrom_from_the_semiconductors": 34, "structure_from_the_learned_potential": {"lattice_angstrom": [[4.002, 4.002, 0.0], [-12.007, 12.007, 0.0], [-1.29, 3.513, 38.607]], "species": ["Ir", "W", "Ir", "Ir", "W", "Ir", "W", "W", "Ir", "Ir", "Ir", "Ir", "Ir", "Ir", "Ir", "Ir", "Ir", "Ir", "Ir", "Ir", "Ir", "Ir", "Ir", "Ir", "Be", "Be", "Be", "Be", "Be", "Be", "Be", "Be", "Be", "Be", "Be", "Te", "Te", "Te", "Te", "Te", "Te", "Be", "Be", "Be", "Te", "Te", "Te", "Te", "Te", "Te", "Be", "Be", "Be", "Be", "Be", "Be", "Te", "Te", "Te", "Te", "Te", "Te", "Be", "Be", "Be", "Be", "Be", "Be", "Te", "Te", "Te", "Te", "Te", "Te", "Be", "Be", "Be", "Be", "Be", "Be", "Te", "Te", "Te", "Te", "Te", "Te", "Be", "Be", "Be", "Be", "Be", "Be", "Te", "Te", "Te", "Te", "Te", "Te", "Be", "Be", "Be", "Be", "Be", "Be", "Te", "Te", "Te", "Te", "Te", "Te", "Be", "Be", "Be", "Be", "Be", "Be", "Te", "Te", "Te", "Te", "Te", "Te", "Be", "Be", "Be", "Be", "Be", "Te", "Te", "Te", "Te", "Te", "Te", "Be", "Ir", "Be", "Be", "Be", "Ir", "Be", "Be", "Be", "Be", "Be", "Ir", "Ir", "Ir", "Ir", "Ir", "Ir", "Ir", "Ir", "Ir", "Ir", "Ir", "Ir", "Ir", "Ir", "W", "W", "W", "W", "Ir", "Ir", "Ir", "Ir", "W", "W", "W", "W", "Ir", "Ir", "Ir", "Ir", "Ir", "Ir", "Ir", "Ir", "Ir", "Ir", "Ir", "Ir", "Ir", "Ir", "Ir", "Ir", "Ir", "Ir", "Ir", "Ir", "Ir", "Ir", "Ir", "Ir", "W", "W", "W", "W"], "cartesian_positions_angstrom": [[-7.25, 14.753, -16.324], [-9.22, 12.781, -16.32], [-1.252, 8.754, -16.183], [-4.284, 11.816, -16.178], [-3.28, 6.73, -16.136], [1.816, 5.718, -16.108], [-0.209, 3.712, -16.055], [-6.301, 9.784, -16.082], [-3.764, 9.257, -15.5], [-0.748, 6.254, -15.475], [-2.759, 4.206, -15.441], [-5.801, 7.256, -15.447], [-6.789, 12.312, -15.388], [2.333, 3.201, -15.34], [-8.837, 10.373, -15.305], [0.388, 1.148, -15.29], [-4.272, 5.709, -13.812], [-2.285, 7.708, -13.819], [-1.254, 2.789, -13.755], [0.72, 4.842, -13.742], [-7.205, 8.76, -13.71], [-5.092, 10.73, -13.716], [-9.199, 12.778, -13.68], [-7.236, 14.751, -13.668], [-1.784, 5.238, -13.599], [-2.642, 10.096, -13.596], [-4.778, 8.226, -13.61], [-5.59, 12.934, -13.533], [-7.352, 11.12, -13.535], [1.1, 2.602, -13.491], [0.117, 7.366, -13.461], [2.969, 4.452, -13.454], [-9.366, 10.926, -12.508], [-10.993, 12.522, -12.392], [-6.086, 9.693, -12.034], [-3.549, 6.891, -11.624], [-8.106, 13.672, -11.492], [0.133, 6.034, -11.359], [-0.196, 2.176, -11.327], [-3.993, 10.262, -11.214], [-8.162, 9.569, -10.984], [-1.839, 6.057, -9.838], [1.947, 5.914, -9.727], [-5.988, 10.06, -9.55], [-10.022, 11.976, -8.602], [-1.952, 8.074, -8.548], [-2.014, 4.022, -8.494], [2.023, 3.873, -8.516], [-5.971, 7.95, -8.464], [-6.068, 12.131, -8.396], [-11.951, 11.993, -7.154], [-8.132, 12.014, -7.1], [-3.953, 7.998, -7.111], [0.061, 3.997, -7.094], [-3.995, 12.019, -7.069], [-0.035, 8.016, -7.076], [-8.012, 10.014, -5.637], [-8.018, 14.018, -5.646], [-3.994, 6.008, -5.647], [-3.99, 9.997, -5.651], [-0.002, 1.994, -5.666], [0.006, 6.002, -5.66], [-2.001, 10.006, -4.245], [-6.004, 10.006, -4.245], [2.001, 6.004, -4.245], [-2.001, 6.004, -4.245], [-6.004, 14.008, -4.245], [2.001, 2.001, -4.245], [-6.004, 8.005, -2.83], [-6.004, 12.007, -2.83], [-2.001, 4.002, -2.83], [-2.001, 8.005, -2.83], [-10.006, 12.007, -2.83], [2.001, 4.002, -2.83], [0.0, 8.005, -1.415], [-4.002, 8.005, -1.415], [4.002, 4.002, -1.415], [0.0, 4.002, -1.415], [-4.002, 12.007, -1.415], [-8.005, 12.007, -1.415], [-4.002, 6.004, 0.0], [-4.002, 10.006, 0.0], [0.0, 2.001, 0.0], [0.0, 6.004, 0.0], [-8.005, 10.006, 0.0], [-8.005, 14.008, 0.0], [2.001, 6.004, 1.415], [-2.001, 6.004, 1.415], [-6.004, 14.008, 1.415], [2.001, 2.001, 1.415], [-2.001, 10.006, 1.415], [-6.004, 10.006, 1.415], [-2.001, 4.002, 2.83], [-2.001, 8.005, 2.83], [-10.006, 12.007, 2.83], [2.001, 4.002, 2.83], [-6.004, 8.005, 2.83], [-6.004, 12.007, 2.83], [4.002, 4.002, 4.245], [0.0, 4.002, 4.245], [-4.002, 12.007, 4.245], [-8.005, 12.007, 4.245], [0.0, 8.005, 4.245], [-4.002, 8.005, 4.245], [-0.011, 2.011, 5.655], [-0.004, 6.001, 5.661], [-8.008, 10.008, 5.679], [-8.002, 13.995, 5.675], [-3.996, 5.99, 5.66], [-3.998, 10.014, 5.645], [-2.009, 10.009, 7.04], [-1.998, 5.959, 7.067], [-5.987, 10.111, 7.074], [-2.004, 2.015, 7.063], [-10.022, 13.928, 7.083], [-6.013, 14.012, 7.153], [-5.954, 8.05, 8.396], [1.989, 4.01, 8.438], [-2.007, 7.97, 8.452], [-9.963, 11.989, 8.536], [-6.026, 12.0, 8.622], [-2.019, 3.992, 8.573], [-7.921, 8.094, 9.763], [0.009, 0.019, 9.763], [-4.032, 7.957, 9.819], [0.078, 4.021, 9.902], [-0.083, 8.009, 9.921], [-3.79, 10.0, 11.114], [0.195, 1.978, 11.235], [-8.34, 10.027, 11.326], [-4.248, 6.034, 11.378], [-0.122, 5.992, 11.374], [-8.242, 14.176, 11.528], [-5.711, 11.4, 11.908], [-2.188, 9.796, 13.287], [-7.236, 12.947, 13.357], [-9.63, 11.33, 13.36], [-3.277, 5.082, 13.417], [-10.107, 13.788, 13.407], [-0.689, 2.383, 13.404], [-6.521, 8.209, 13.442], [-1.741, 7.425, 13.446], [-4.594, 10.198, 13.46], [1.534, 4.216, 13.473], [-7.005, 10.634, 13.554], [-4.947, 12.722, 13.58], [-8.049, 15.778, 13.608], [-4.121, 7.698, 13.662], [0.99, 6.73, 13.652], [-0.989, 4.81, 13.658], [-8.546, 12.264, 15.176], [-0.566, 8.322, 15.2], [-6.526, 14.256, 15.216], [-3.528, 11.23, 15.29], [-2.551, 6.265, 15.291], [0.463, 3.249, 15.263], [2.497, 5.268, 15.284], [-5.558, 9.23, 15.325], [-3.045, 8.754, 15.943], [-9.032, 14.751, 15.898], [-6.049, 11.758, 15.948], [-0.03, 5.798, 15.966], [-2.049, 3.765, 15.985], [-11.026, 12.762, 15.97], [-8.051, 9.754, 16.028], [-5.029, 6.762, 16.058], [-6.56, 8.248, 17.651], [-9.537, 11.265, 17.601], [-0.528, 2.27, 17.598], [-3.541, 5.255, 17.644], [-4.541, 10.258, 17.641], [-7.542, 13.261, 17.602], [1.469, 4.262, 17.598], [-1.532, 7.273, 17.631], [-7.047, 10.76, 18.412], [-10.037, 13.763, 18.388], [-1.038, 4.768, 18.41], [-4.038, 7.757, 18.42], [-5.051, 12.762, 18.42], [-8.03, 15.769, 18.384], [0.967, 6.772, 18.415], [-2.035, 9.759, 18.435], [-3.55, 11.252, 20.033], [-6.536, 14.277, 20.017], [2.471, 5.265, 19.968], [-0.526, 8.268, 20.05], [-5.546, 9.256, 20.025], [-8.55, 12.26, 20.011], [0.47, 3.267, 19.977], [-2.545, 6.25, 20.04], [-6.064, 11.762, 20.81], [-9.027, 14.752, 20.778], [-0.047, 5.778, 20.806], [-3.04, 8.738, 20.833], [-8.049, 9.767, 20.804], [-11.031, 12.774, 20.779], [-2.034, 3.774, 20.819], [-5.039, 6.755, 20.825]]}, "structure_relaxed_in_r2scan": {"lattice_angstrom": [[4.002, 4.002, 0.0], [-12.007, 12.007, 0.0], [-1.292, 3.489, 38.554]], "species": ["Ir", "W", "Ir", "Ir", "W", "Ir", "W", "W", "Ir", "Ir", "Ir", "Ir", "Ir", "Ir", "Ir", "Ir", "Ir", "Ir", "Ir", "Ir", "Ir", "Ir", "Ir", "Ir", "Be", "Be", "Be", "Be", "Be", "Be", "Be", "Be", "Be", "Be", "Be", "Te", "Te", "Te", "Te", "Te", "Te", "Be", "Be", "Be", "Te", "Te", "Te", "Te", "Te", "Te", "Be", "Be", "Be", "Be", "Be", "Be", "Te", "Te", "Te", "Te", "Te", "Te", "Be", "Be", "Be", "Be", "Be", "Be", "Te", "Te", "Te", "Te", "Te", "Te", "Be", "Be", "Be", "Be", "Be", "Be", "Te", "Te", "Te", "Te", "Te", "Te", "Be", "Be", "Be", "Be", "Be", "Be", "Te", "Te", "Te", "Te", "Te", "Te", "Be", "Be", "Be", "Be", "Be", "Be", "Te", "Te", "Te", "Te", "Te", "Te", "Be", "Be", "Be", "Be", "Be", "Be", "Te", "Te", "Te", "Te", "Te", "Te", "Be", "Be", "Be", "Be", "Be", "Te", "Te", "Te", "Te", "Te", "Te", "Be", "Ir", "Be", "Be", "Be", "Ir", "Be", "Be", "Be", "Be", "Be", "Ir", "Ir", "Ir", "Ir", "Ir", "Ir", "Ir", "Ir", "Ir", "Ir", "Ir", "Ir", "Ir", "Ir", "W", "W", "W", "W", "Ir", "Ir", "Ir", "Ir", "W", "W", "W", "W", "Ir", "Ir", "Ir", "Ir", "Ir", "Ir", "Ir", "Ir", "Ir", "Ir", "Ir", "Ir", "Ir", "Ir", "Ir", "Ir", "Ir", "Ir", "Ir", "Ir", "Ir", "Ir", "Ir", "Ir", "W", "W", "W", "W"], "cartesian_positions_angstrom": [[-7.259, 14.774, -16.28], [-9.223, 12.816, -16.306], [-1.242, 8.792, -16.16], [-4.286, 11.867, -16.161], [-3.27, 6.762, -16.117], [1.83, 5.733, -16.087], [-0.211, 3.745, -16.046], [-6.29, 9.804, -16.101], [-3.754, 9.299, -15.544], [-0.738, 6.3, -15.504], [-2.755, 4.234, -15.455], [-5.806, 7.289, -15.485], [-6.787, 12.317, -15.395], [2.326, 3.226, -15.334], [-8.82, 10.391, -15.344], [0.376, 1.182, -15.289], [-4.261, 5.798, -13.838], [-2.297, 7.749, -13.869], [-1.262, 2.82, -13.791], [0.726, 4.861, -13.801], [-7.243, 8.776, -13.745], [-5.105, 10.726, -13.746], [-9.19, 12.77, -13.737], [-7.245, 14.732, -13.653], [-1.698, 5.269, -13.602], [-2.64, 10.128, -13.602], [-4.807, 8.288, -13.627], [-5.631, 12.942, -13.518], [-7.336, 11.146, -13.493], [1.102, 2.657, -13.428], [0.073, 7.405, -13.452], [2.958, 4.47, -13.389], [-9.352, 10.922, -12.548], [-10.968, 12.519, -12.419], [-6.094, 9.717, -12.066], [-3.475, 6.957, -11.654], [-8.079, 13.602, -11.471], [0.148, 6.047, -11.346], [-0.219, 2.141, -11.34], [-3.991, 10.165, -11.172], [-8.179, 9.491, -11.036], [-1.812, 6.053, -9.813], [1.937, 5.869, -9.739], [-6.03, 10.055, -9.656], [-10.038, 11.865, -8.515], [-1.943, 8.07, -8.519], [-2.014, 3.997, -8.502], [2.011, 3.832, -8.492], [-5.975, 7.998, -8.463], [-6.068, 12.096, -8.393], [-11.998, 11.965, -7.102], [-8.11, 12.003, -7.062], [-3.951, 7.999, -7.101], [0.04, 3.978, -7.085], [-3.982, 12.025, -7.066], [-0.014, 8.008, -7.063], [-8.009, 10.004, -5.631], [-8.018, 13.996, -5.63], [-3.997, 6.009, -5.652], [-3.992, 10.006, -5.659], [-0.006, 1.978, -5.662], [0.007, 5.992, -5.662], [-2.001, 10.006, -4.245], [-6.004, 10.006, -4.245], [2.001, 6.004, -4.245], [-2.001, 6.004, -4.245], [-6.004, 14.008, -4.245], [2.001, 2.001, -4.245], [-6.004, 8.005, -2.83], [-6.004, 12.007, -2.83], [-2.001, 4.002, -2.83], [-2.001, 8.005, -2.83], [-10.006, 12.007, -2.83], [2.001, 4.002, -2.83], [0.0, 8.005, -1.415], [-4.002, 8.005, -1.415], [4.002, 4.002, -1.415], [0.0, 4.002, -1.415], [-4.002, 12.007, -1.415], [-8.005, 12.007, -1.415], [-4.002, 6.004, 0.0], [-4.002, 10.006, 0.0], [0.0, 2.001, 0.0], [0.0, 6.004, 0.0], [-8.005, 10.006, 0.0], [-8.005, 14.008, 0.0], [2.001, 6.004, 1.415], [-2.001, 6.004, 1.415], [-6.004, 14.008, 1.415], [2.001, 2.001, 1.415], [-2.001, 10.006, 1.415], [-6.004, 10.006, 1.415], [-2.001, 4.002, 2.83], [-2.001, 8.005, 2.83], [-10.006, 12.007, 2.83], [2.001, 4.002, 2.83], [-6.004, 8.005, 2.83], [-6.004, 12.007, 2.83], [4.002, 4.002, 4.245], [0.0, 4.002, 4.245], [-4.002, 12.007, 4.245], [-8.005, 12.007, 4.245], [0.0, 8.005, 4.245], [-4.002, 8.005, 4.245], [-0.012, 2.01, 5.663], [-0.003, 5.998, 5.672], [-8.011, 10.013, 5.682], [-8.001, 13.989, 5.68], [-3.994, 5.987, 5.667], [-3.993, 10.018, 5.645], [-2.007, 10.011, 7.041], [-1.996, 5.952, 7.073], [-5.978, 10.113, 7.063], [-2.003, 1.999, 7.071], [-10.023, 13.92, 7.079], [-6.01, 14.008, 7.147], [-5.945, 8.068, 8.391], [1.991, 3.991, 8.455], [-2.017, 7.965, 8.457], [-9.97, 11.981, 8.537], [-6.014, 11.994, 8.634], [-2.017, 3.976, 8.59], [-7.897, 8.108, 9.752], [0.01, -0.008, 9.771], [-4.033, 7.968, 9.825], [0.078, 3.977, 9.912], [-0.096, 8.002, 9.922], [-3.762, 10.018, 11.103], [0.166, 1.926, 11.281], [-8.355, 10.042, 11.343], [-4.259, 6.03, 11.374], [-0.132, 5.967, 11.357], [-8.21, 14.137, 11.545], [-5.686, 11.354, 11.893], [-2.179, 9.798, 13.312], [-7.198, 12.901, 13.314], [-9.612, 11.341, 13.317], [-3.281, 5.069, 13.401], [-10.089, 13.812, 13.406], [-0.784, 2.476, 13.388], [-6.511, 8.205, 13.431], [-1.658, 7.399, 13.414], [-4.579, 10.236, 13.449], [1.494, 4.24, 13.456], [-6.961, 10.616, 13.569], [-4.938, 12.684, 13.599], [-8.062, 15.813, 13.596], [-4.088, 7.731, 13.676], [0.933, 6.732, 13.67], [-0.999, 4.842, 13.672], [-8.552, 12.28, 15.163], [-0.58, 8.334, 15.224], [-6.537, 14.279, 15.196], [-3.513, 11.228, 15.308], [-2.564, 6.278, 15.292], [0.45, 3.244, 15.266], [2.5, 5.28, 15.284], [-5.543, 9.23, 15.336], [-3.041, 8.755, 15.942], [-9.044, 14.764, 15.864], [-6.054, 11.768, 15.903], [-0.04, 5.797, 15.936], [-2.065, 3.78, 15.94], [-11.026, 12.76, 15.931], [-8.05, 9.757, 15.981], [-5.024, 6.776, 16.039], [-6.552, 8.258, 17.638], [-9.539, 11.268, 17.558], [-0.532, 2.274, 17.569], [-3.542, 5.267, 17.626], [-4.54, 10.27, 17.638], [-7.548, 13.268, 17.587], [1.457, 4.269, 17.611], [-1.524, 7.278, 17.644], [-7.056, 10.763, 18.366], [-10.048, 13.757, 18.342], [-1.054, 4.762, 18.387], [-4.033, 7.767, 18.398], [-5.048, 12.779, 18.372], [-8.027, 15.785, 18.336], [0.982, 6.793, 18.387], [-2.034, 9.769, 18.404], [-3.538, 11.273, 19.996], [-6.533, 14.29, 19.976], [2.463, 5.258, 19.935], [-0.52, 8.282, 20.015], [-5.554, 9.26, 19.98], [-8.559, 12.266, 19.969], [0.473, 3.274, 19.949], [-2.549, 6.251, 20.008], [-6.061, 11.77, 20.724], [-9.032, 14.761, 20.716], [-0.044, 5.781, 20.749], [-3.045, 8.75, 20.758], [-8.049, 9.776, 20.749], [-11.037, 12.78, 20.744], [-2.034, 3.77, 20.786], [-5.033, 6.766, 20.786]]}}, {"contact_face": "(0001)", "contact_strains_percent": [2.8, -1.1], "area_angstrom2": 80.1, "formula": "Be40Ir63Te45W20", "electron_barrier_eV": 2.17, "hole_barrier_eV": 0.24, "interface_energy_J_per_m2": 1.92, "k_mesh": [6, 2, 1], "largest_force_eV_per_angstrom": 0.086, "relaxation_settled": true, "thickest_mixed_layer_angstrom": 0.4, "contact_atoms": 83, "contact_atoms_over_3.6_angstrom_from_the_semiconductors": 56, "structure_from_the_learned_potential": {"lattice_angstrom": [[4.002, 4.002, 0.0], [-12.007, 8.005, 0.0], [-4.305, 5.116, 40.125]], "species": ["W", "W", "Ir", "W", "Ir", "Ir", "Ir", "Ir", "Ir", "Ir", "Ir", "Ir", "Be", "W", "Ir", "Ir", "Ir", "Ir", "Ir", "Ir", "Ir", "Ir", "W", "Ir", "Be", "Te", "Te", "Te", "Te", "Te", "Be", "Be", "Be", "Te", "Te", "Te", "Te", "Te", "Be", "Be", "Be", "Be", "Be", "Te", "Te", "Te", "Te", "Te", "Be", "Be", "Be", "Be", "Be", "Te", "Te", "Te", "Te", "Te", "Be", "Be", "Be", "Be", "Be", "Te", "Te", "Te", "Te", "Te", "Be", "Be", "Be", "Be", "Be", "Te", "Te", "Te", "Te", "Te", "Be", "Be", "Be", "Be", "Be", "Te", "Te", "Te", "Te", "Te", "Be", "Be", "Be", "Be", "Be", "Te", "Te", "Te", "Te", "Te", "Be", "Be", "Be", "Te", "Te", "Te", "Te", "Te", "Be", "Be", "W", "Ir", "Ir", "Ir", "Ir", "W", "Ir", "Ir", "Ir", "Ir", "Ir", "W", "Ir", "Ir", "Ir", "Ir", "W", "Ir", "W", "Ir", "Ir", "W", "Ir", "Ir", "Ir", "Ir", "Ir", "Ir", "Ir", "Ir", "Ir", "Ir", "Ir", "W", "W", "W", "Ir", "Ir", "Ir", "Ir", "Ir", "Ir", "Ir", "Ir", "Ir", "W", "W", "W", "Ir", "Ir", "Ir", "Ir", "Ir", "Ir", "Ir", "Ir", "Ir", "W", "W", "W"], "cartesian_positions_angstrom": [[-0.009, 3.288, -15.499], [-6.652, 9.95, -15.512], [-0.66, 5.918, -15.556], [-5.304, 4.6, -15.507], [-1.973, 1.194, -15.557], [-11.344, 8.607, -15.538], [-7.989, 5.256, -15.542], [-3.326, 6.57, -15.526], [-9.316, 10.588, -15.526], [-8.644, 7.94, -15.545], [-2.614, 3.906, -15.481], [-5.97, 7.282, -15.512], [-3.05, 2.107, -13.788], [-9.812, 8.999, -13.436], [-6.436, 5.712, -13.416], [-1.823, 7.106, -13.426], [-9.091, 6.45, -13.42], [-3.786, 5.021, -13.371], [-7.076, 8.448, -13.388], [-7.716, 11.114, -13.298], [-0.498, 1.659, -13.292], [1.581, 3.599, -13.272], [-4.4, 7.656, -13.314], [-1.021, 4.479, -13.275], [2.809, 4.256, -11.45], [-0.32, 6.436, -11.432], [-0.048, 3.11, -11.278], [-8.066, 9.598, -11.177], [-8.19, 5.611, -11.111], [-4.176, 6.087, -11.008], [-6.179, 5.964, -9.706], [-2.106, 6.096, -9.691], [-6.118, 9.895, -9.595], [-9.998, 8.005, -8.552], [-2.007, 4.026, -8.538], [2.188, 4.131, -8.85], [-6.04, 4.031, -8.302], [-6.089, 7.911, -8.285], [0.096, 4.036, -7.302], [3.996, 4.031, -7.222], [-3.912, 4.001, -7.031], [-8.154, 7.986, -6.994], [-4.044, 7.98, -6.934], [0.028, 2.036, -5.745], [-8.028, 5.993, -5.596], [-8.029, 10.042, -5.674], [0.036, 5.969, -5.696], [-3.998, 5.975, -5.6], [-6.004, 10.006, -4.245], [-2.001, 6.004, -4.245], [-6.004, 6.004, -4.245], [2.001, 2.001, -4.245], [-2.001, 2.001, -4.245], [-10.006, 8.005, -2.83], [-2.001, 8.005, -2.83], [-6.004, 8.005, -2.83], [2.001, 4.002, -2.83], [-2.001, 4.002, -2.83], [-4.002, 8.005, -1.415], [0.0, 4.002, -1.415], [-4.002, 4.002, -1.415], [-8.005, 8.005, -1.415], [4.002, 4.002, -1.415], [-8.005, 6.004, 0.0], [0.0, 6.004, 0.0], [-4.002, 6.004, 0.0], [-8.005, 10.006, 0.0], [0.0, 2.001, 0.0], [-2.001, 6.004, 1.415], [2.001, 2.001, 1.415], [-2.001, 2.001, 1.415], [-6.004, 6.004, 1.415], [-6.004, 10.006, 1.415], [-2.001, 8.005, 2.83], [2.001, 4.002, 2.83], [-2.001, 4.002, 2.83], [-6.004, 8.005, 2.83], [-10.006, 8.005, 2.83], [0.0, 4.002, 4.245], [-8.005, 8.005, 4.245], [4.002, 4.002, 4.245], [-4.002, 4.002, 4.245], [-4.002, 8.005, 4.245], [0.002, 5.994, 5.639], [-8.02, 10.005, 5.688], [0.004, 1.998, 5.677], [-3.99, 6.005, 5.618], [-8.015, 6.01, 5.651], [-5.991, 6.058, 7.009], [-2.001, 6.002, 7.021], [-2.013, 1.896, 7.076], [-6.007, 10.082, 7.156], [-10.023, 9.944, 7.212], [-5.978, 7.98, 8.446], [-10.002, 7.989, 8.631], [-2.081, 3.993, 8.427], [-5.944, 4.029, 8.42], [2.044, 4.007, 8.592], [-0.054, 4.088, 9.679], [-3.969, 7.954, 9.686], [-4.017, 4.028, 9.913], [-7.551, 9.434, 11.047], [-0.237, 6.008, 11.259], [-3.864, 6.076, 11.283], [-0.11, 2.182, 11.349], [-7.855, 5.776, 11.453], [-11.153, 7.704, 11.754], [-9.722, 9.599, 12.002], [-2.049, 6.162, 13.506], [-8.062, 10.239, 13.579], [1.278, 2.86, 13.633], [-5.393, 9.479, 13.624], [-6.769, 4.777, 13.637], [-7.395, 7.514, 13.615], [-4.794, 6.819, 13.647], [-1.411, 3.465, 13.648], [0.664, 5.51, 13.666], [-10.05, 8.163, 13.662], [-4.029, 4.147, 13.664], [-0.758, 0.819, 13.731], [-0.945, 5.031, 15.761], [-1.625, 7.679, 15.758], [-6.967, 9.051, 15.774], [-6.293, 6.37, 15.768], [-4.294, 8.373, 15.769], [-3.612, 5.714, 15.771], [-2.943, 3.062, 15.778], [-8.93, 7.046, 15.798], [1.709, 4.356, 15.818], [-9.615, 9.725, 15.819], [-7.62, 11.695, 15.833], [-0.27, 2.356, 15.822], [-10.054, 8.152, 18.006], [-4.73, 6.814, 17.981], [0.601, 5.488, 17.994], [-8.071, 10.138, 18.013], [-6.735, 4.81, 17.982], [-1.398, 3.486, 18.0], [1.272, 2.816, 18.021], [-5.407, 9.487, 18.0], [-4.074, 4.156, 17.986], [-7.386, 7.482, 18.007], [-2.063, 6.147, 17.984], [-0.724, 0.814, 18.032], [-6.951, 9.03, 20.201], [-1.621, 7.702, 20.182], [-0.286, 2.368, 20.203], [-6.28, 6.36, 20.192], [-0.944, 5.033, 20.194], [-7.61, 11.699, 20.204], [-8.949, 7.04, 20.203], [-3.62, 5.711, 20.186], [1.718, 4.376, 20.2], [-9.619, 9.711, 20.22], [-4.29, 8.379, 20.193], [-2.955, 3.046, 20.19], [-10.073, 8.152, 22.398], [-4.727, 6.831, 22.389], [0.616, 5.494, 22.39], [-8.063, 10.131, 22.405], [-6.746, 4.797, 22.394], [-1.401, 3.483, 22.395], [1.275, 2.831, 22.399], [-5.409, 9.481, 22.405], [-4.072, 4.159, 22.382], [-7.393, 7.482, 22.42], [-2.058, 6.152, 22.374], [-0.724, 0.812, 22.4]]}, "structure_relaxed_in_r2scan": {"lattice_angstrom": [[4.002, 4.002, 0.0], [-12.007, 8.005, 0.0], [-4.303, 5.062, 40.039]], "species": ["W", "W", "Ir", "W", "Ir", "Ir", "Ir", "Ir", "Ir", "Ir", "Ir", "Ir", "Be", "W", "Ir", "Ir", "Ir", "Ir", "Ir", "Ir", "Ir", "Ir", "W", "Ir", "Be", "Te", "Te", "Te", "Te", "Te", "Be", "Be", "Be", "Te", "Te", "Te", "Te", "Te", "Be", "Be", "Be", "Be", "Be", "Te", "Te", "Te", "Te", "Te", "Be", "Be", "Be", "Be", "Be", "Te", "Te", "Te", "Te", "Te", "Be", "Be", "Be", "Be", "Be", "Te", "Te", "Te", "Te", "Te", "Be", "Be", "Be", "Be", "Be", "Te", "Te", "Te", "Te", "Te", "Be", "Be", "Be", "Be", "Be", "Te", "Te", "Te", "Te", "Te", "Be", "Be", "Be", "Be", "Be", "Te", "Te", "Te", "Te", "Te", "Be", "Be", "Be", "Te", "Te", "Te", "Te", "Te", "Be", "Be", "W", "Ir", "Ir", "Ir", "Ir", "W", "Ir", "Ir", "Ir", "Ir", "Ir", "W", "Ir", "Ir", "Ir", "Ir", "W", "Ir", "W", "Ir", "Ir", "W", "Ir", "Ir", "Ir", "Ir", "Ir", "Ir", "Ir", "Ir", "Ir", "Ir", "Ir", "W", "W", "W", "Ir", "Ir", "Ir", "Ir", "Ir", "Ir", "Ir", "Ir", "Ir", "W", "W", "W", "Ir", "Ir", "Ir", "Ir", "Ir", "Ir", "Ir", "Ir", "Ir", "W", "W", "W"], "cartesian_positions_angstrom": [[-0.007, 3.314, -15.452], [-6.65, 9.977, -15.472], [-0.634, 5.953, -15.536], [-5.325, 4.608, -15.476], [-1.979, 1.258, -15.488], [-11.3, 8.63, -15.514], [-7.98, 5.299, -15.538], [-3.294, 6.622, -15.537], [-9.326, 10.624, -15.502], [-8.625, 7.971, -15.534], [-2.611, 3.973, -15.519], [-5.952, 7.318, -15.496], [-2.684, 2.602, -13.637], [-9.748, 9.067, -13.406], [-6.431, 5.755, -13.41], [-1.858, 7.137, -13.4], [-9.084, 6.475, -13.422], [-3.807, 5.082, -13.421], [-7.086, 8.467, -13.395], [-7.742, 11.103, -13.31], [-0.427, 1.69, -13.304], [1.559, 3.645, -13.274], [-4.367, 7.707, -13.223], [-1.105, 4.428, -13.265], [2.773, 4.289, -11.414], [-0.352, 6.36, -11.458], [-0.048, 3.084, -11.232], [-8.069, 9.573, -11.175], [-8.226, 5.614, -11.102], [-4.155, 6.035, -10.997], [-6.176, 5.934, -9.734], [-2.099, 6.065, -9.676], [-6.112, 9.868, -9.558], [-9.99, 7.985, -8.536], [-2.014, 4.001, -8.521], [2.208, 4.131, -8.855], [-6.045, 4.01, -8.315], [-6.095, 7.878, -8.297], [0.062, 4.025, -7.252], [4.014, 4.015, -7.196], [-3.929, 4.002, -7.023], [-8.143, 7.963, -6.983], [-4.044, 7.968, -6.943], [0.027, 2.024, -5.741], [-8.03, 5.98, -5.596], [-8.032, 10.03, -5.677], [0.033, 5.969, -5.694], [-4.0, 5.972, -5.601], [-6.004, 10.006, -4.245], [-2.001, 6.004, -4.245], [-6.004, 6.004, -4.245], [2.001, 2.001, -4.245], [-2.001, 2.001, -4.245], [-10.006, 8.005, -2.83], [-2.001, 8.005, -2.83], [-6.004, 8.005, -2.83], [2.001, 4.002, -2.83], [-2.001, 4.002, -2.83], [-4.002, 8.005, -1.415], [0.0, 4.002, -1.415], [-4.002, 4.002, -1.415], [-8.005, 8.005, -1.415], [4.002, 4.002, -1.415], [-8.005, 6.004, 0.0], [0.0, 6.004, 0.0], [-4.002, 6.004, 0.0], [-8.005, 10.006, 0.0], [0.0, 2.001, 0.0], [-2.001, 6.004, 1.415], [2.001, 2.001, 1.415], [-2.001, 2.001, 1.415], [-6.004, 6.004, 1.415], [-6.004, 10.006, 1.415], [-2.001, 8.005, 2.83], [2.001, 4.002, 2.83], [-2.001, 4.002, 2.83], [-6.004, 8.005, 2.83], [-10.006, 8.005, 2.83], [0.0, 4.002, 4.245], [-8.005, 8.005, 4.245], [4.002, 4.002, 4.245], [-4.002, 4.002, 4.245], [-4.002, 8.005, 4.245], [-0.001, 5.997, 5.649], [-8.015, 10.012, 5.673], [-0.002, 2.0, 5.679], [-3.989, 6.008, 5.629], [-8.004, 6.008, 5.643], [-5.988, 6.051, 7.009], [-2.003, 6.012, 7.031], [-2.017, 1.918, 7.074], [-5.997, 10.072, 7.099], [-10.01, 9.972, 7.157], [-5.989, 7.996, 8.424], [-9.99, 7.996, 8.547], [-2.074, 4.0, 8.443], [-5.957, 4.037, 8.44], [2.046, 4.013, 8.58], [-0.053, 4.13, 9.689], [-3.986, 7.957, 9.698], [-4.018, 4.049, 9.924], [-7.644, 9.442, 11.031], [-0.228, 6.023, 11.277], [-3.897, 6.101, 11.273], [-0.104, 2.149, 11.354], [-7.864, 5.751, 11.488], [-11.155, 7.663, 11.806], [-9.762, 9.585, 12.009], [-2.063, 6.139, 13.458], [-8.074, 10.22, 13.613], [1.242, 2.848, 13.652], [-5.381, 9.472, 13.665], [-6.765, 4.785, 13.674], [-7.391, 7.5, 13.588], [-4.778, 6.789, 13.675], [-1.418, 3.507, 13.676], [0.646, 5.509, 13.692], [-10.059, 8.16, 13.696], [-4.033, 4.134, 13.686], [-0.759, 0.807, 13.721], [-0.933, 5.008, 15.801], [-1.618, 7.67, 15.784], [-6.967, 9.009, 15.789], [-6.279, 6.352, 15.792], [-4.289, 8.348, 15.766], [-3.616, 5.692, 15.806], [-2.94, 3.053, 15.772], [-8.908, 7.044, 15.819], [1.736, 4.363, 15.813], [-9.608, 9.712, 15.808], [-7.605, 11.678, 15.823], [-0.298, 2.329, 15.838], [-10.068, 8.15, 17.995], [-4.743, 6.809, 17.991], [0.599, 5.49, 17.988], [-8.068, 10.15, 18.003], [-6.743, 4.808, 17.985], [-1.403, 3.49, 18.008], [1.27, 2.82, 17.997], [-5.408, 9.489, 17.99], [-4.08, 4.154, 17.99], [-7.386, 7.474, 17.991], [-2.062, 6.138, 17.962], [-0.721, 0.804, 18.008], [-6.94, 9.018, 20.168], [-1.611, 7.687, 20.166], [-0.269, 2.359, 20.168], [-6.268, 6.34, 20.176], [-0.93, 5.014, 20.171], [-7.594, 11.68, 20.166], [-8.933, 7.024, 20.168], [-3.609, 5.688, 20.166], [1.741, 4.359, 20.17], [-9.618, 9.695, 20.183], [-4.283, 8.36, 20.175], [-2.95, 3.029, 20.162], [-10.071, 8.145, 22.34], [-4.738, 6.816, 22.351], [0.617, 5.491, 22.334], [-8.077, 10.142, 22.332], [-6.747, 4.808, 22.354], [-1.404, 3.488, 22.339], [1.266, 2.827, 22.34], [-5.406, 9.488, 22.332], [-4.077, 4.159, 22.34], [-7.393, 7.476, 22.395], [-2.06, 6.148, 22.34], [-0.72, 0.807, 22.365]]}}], "notes_on_the_results": {"notes": ["in cell 2 the two interfaces together are rich in the semiconductor's anions, as the search could choose among a face's endings and add atoms; a real contact with fewer to draw on could have another barrier", "at hole barriers under 0.00 eV the Fermi level is inside r²SCAN's own valence band, whose holes may hold the barrier up", "the search could add or remove atoms at the chemical potentials given, as if from a reservoir, and the interface energy includes what that gained; had the two crystals been their only source, with pure elements left over, the same cells would give 2.24 J/m², or less if those elements reacted in turn"]}, "run_times": ["structure search with the learned potential PET-MAD, 4 runs (161 to 200 atoms): 689 to 1,368 s each on 16 vCPUs (AMD EPYC, Intel Xeon).", "r²SCAN relaxation in our DFT code, 2 runs (168 to 198 atoms): 412 to 426 s each on 16 vCPUs (AMD EPYC, Intel Xeon).", "r²SCAN single point in our DFT code (198 atoms): 493 s on 60 vCPUs (AMD EPYC).", "r²SCAN single point in our DFT code (168 atoms): 164 s on 60 vCPUs (AMD EPYC)."]}